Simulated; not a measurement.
{"formula": "ScTiSbO6", "space_group": "P-31c", "property": "surface energy and band edges", "of": {"face": "(1 1 -2 0)", "termination": "2 O, with O at 0.12 Å beneath it as cut"}, "method": {"name": "r²SCAN on a slab, with HSE06 for the band edges that are marked so", "program": "dft", "known_error": "In our tests on ten faces, ionisation energies were on average 0.4 eV off in HSE06 and 0.8 in r²SCAN, and up to 1.1 and 1.7 too low (MgO), and seven faces' affinities 0.3 and 0.4 eV off on average, and up to 0.9 and 1.2; the surface energy is untested."}, "notes": ["The cut breaks 5.0 Sb–O (1.98 Å), 5.0 Sc–O (2.15 Å) and 5.0 Ti–O (1.97 Å) bonds per nm², for the two new faces together.", "The slab is bare and stoichiometric. A learned potential (PET-OMat) chose its cut and starting positions, from which r²SCAN relaxed it, with its middle held. A reconstruction may have been missed.", "The values leave out spin–orbit coupling.", "The remaining notes are on the crystal's structure and ground state.", "In a wide-gap oxide of Ti, V, Nb, Ta, Mo or W, the gap in r²SCAN is typically 0 to 15% below the measured edge of absorption, by our tests."], "structure": {"cell": {"a": 5.103, "c": 9.12}, "sites": [["Sc", "2b", 0, 0, 0], ["Ti", "2c", "1/3", "2/3", 0.25], ["Sb", "2d", "2/3", "1/3", 0.25], ["O", "12i", 0.0025, 0.3497, 0.1334]], "relaxed_in": "r²SCAN", "starting_structure": "a calculated one from the Alexandria database", "slab": {"atoms": 108, "thickness_A": 15.3, "surface_cell": {"a": 8.84, "b": 9.12, "gamma": 90.0}}}, "values": {"surface_energy_J_per_m2": 1.29, "ionisation_energy_eV": 7.75, "electron_affinity_eV": 4.56, "ionisation_energy_hse06_eV": 8.54, "electron_affinity_hse06_eV": 4.1, "gap_at_face_eV": 3.19, "tensile_surface_stress_averaged_over_directions_N_per_m": 1.2, "outer_atoms_move_out_from_slab_middle_A": {"O": -0.09}}, "ground_state": {"method": "r²SCAN", "program": "dft", "energy_above_hull_meV_per_atom": 58, "magnetic_order": "none"}, "run_times": {"this_property": ["The learned potential PET-OMat, first guess at the structure, which DFT may not use (18 atoms): 10 s on 4 vCPUs (Intel Xeon).", "The learned potential PET-OMat, screening and relaxations of candidate slabs, 3 runs (at most 128 atoms): from 85 s (1 face) to 11 min (14 faces) on 16 vCPUs (AMD EPYC), summing to 14 min.", "r²SCAN relaxation in a fixed cell, 6 runs (cell with vacuum): from 24 s (72 atoms, 8 k-points, 7 steps) to 76 s (108 atoms, 8 k-points, 5 steps) on 16 vCPUs, summing to 3.7 min.", "r²SCAN single point, 10 runs: from 11 s (36 atoms, 36 k-points) to 2.1 min (108 atoms, 12 k-points, cell with vacuum) on 16 vCPUs, summing to 5.3 min.", "r²SCAN single point, 2 runs (18 atoms): 26 s (64 k-points) and 41 s (90 k-points) on 4 vCPUs (Intel Xeon).", "r²SCAN single point with band energies, 3 runs (108 atoms, cell with vacuum): from 77 s (8 k-points, bands at 22 k-points) to 3.0 min (9 k-points, bands at 14 k-points) on 16 vCPUs, summing to 7.2 min.", "r²SCAN single point with band energies, 2 runs (18 atoms, bands at 1 k-point): 7 s (48 k-points) and 8 s (32 k-points) on 4 vCPUs (Intel Xeon).", "HSE06 single point with band energies (18 atoms, 32 k-points, bands at 1 k-point): 12 s on 16 vCPUs (AMD EPYC).", "HSE06 single point, 3 runs (72 atoms, cell with vacuum): from 53 s (4 k-points) to 57 s (3 k-points) on 16 vCPUs (AMD EPYC), summing to 2.7 min.", "Together these used 9.1 vCPU-hours.", "These runs were for 3 cuts of its faces together."]}}